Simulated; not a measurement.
{"formula": "LaCo2Sb2", "space_group": "P4/nmm", "property": "magnetic ground state among collinear orders", "method": {"name": "r²SCAN", "program": "dft", "known_error": "On metals of V to Ni other than oxides and halides in our tests, it told rightly whether a magnet has a net moment or is an antiferromagnet in 82 of 96, made strong magnets' net moments 14% too large on average, and gave moments to 13 of 22 that have no magnetic order. Its competing phases and elements may have used any of our builds. Put on one zero, their energies agreed within 0.13 meV per atom in nine of ten, but about one magnetic run in fifty ended in another state."}, "notes": ["The moments are spins alone, and a site's is that within a sphere whose radius is about 0.4 of its atom's shortest bond.", "A label such as Co1 counts that element's sites, in the structure's order.", "The values with spin–orbit coupling rest on a further run, with no atom moved and the spins started along c. All the others leave it out.", "Moments that are too large can reverse the polarisation's sign, as they do in iron.", "r²SCAN puts the magnetic metals Cr, Fe and Co too low in energy beside many of their compounds, so one that has been made can seem unstable, most of all where that element is among its competing phases.", "In our tests r²SCAN made most magnetic metals' net moments too large, a few by over half. A weak moment can be several times too large, and even a large one may not be real."], "caution": "Some of these results are doubtful; see the notes after them.", "values": {"magnetic_order": "ferromagnetic", "kind_of_order_is_decided_in_this_method": false, "net_moment_μB_per_formula_unit": 0.92, "magnetisation_T": 0.11, "site_moments_μB": {"La": -0.03, "Co1": 1.17, "Co2": -0.14}, "spin_polarisation_at_fermi_level_percent": -11, "with_spin_orbit": {"sizes_of_spin_moments_μB": {"Co": {"from": 0.13, "to": 1.18}}, "net_spin_moment_μB_per_formula_unit": 0.94}, "without_it_on_the_same_k_points": {"sizes_of_spin_moments_μB": {"Co": {"from": 0.14, "to": 1.18}}, "net_spin_moment_μB_per_formula_unit": 0.94}, "list_of_orders": [{"order": "parallel spins", "energy_meV_per_magnetic_atom": 0}, {"order": "spins opposed in none of the Co1–Co1 pairs at 3.16 Å, none at 4.48 Å and all at 9.95 Å", "energy_meV_per_magnetic_atom": 1.6}, {"order": "spins opposed in half of the Co1–Co1 pairs at 3.16 Å, all at 4.48 Å and all at 9.95 Å", "energy_meV_per_magnetic_atom": 18.5}, {"order": "spins opposed in 1/4 of the Co1–Co1 pairs at 3.16 Å, half at 4.48 Å and none at 9.95 Å", "energy_meV_per_magnetic_atom": 18.8}, {"order": "spins opposed in all of the Co1–Co1 pairs at 3.16 Å, none at 4.48 Å and all at 9.95 Å", "energy_meV_per_magnetic_atom": 92}]}, "structure": {"origin_choice": 2, "cell": {"a": 4.475, "c": 9.945}, "sites": [["La", "2c", 0.25, 0.25, 0.2418], ["Co", "2a", 0.75, 0.25, 0], ["Co", "2c", 0.25, 0.25, 0.6166], ["Sb", "2b", 0.75, 0.25, 0.5], ["Sb", "2c", 0.25, 0.25, 0.8708]], "relaxed_in": "r²SCAN", "starting_structure": "a calculated one from the Open Quantum Materials Database"}, "ground_state": {"method": "r²SCAN", "program": "dft", "energy_above_hull_meV_per_atom": 152}, "notes_on_the_results": {"notes": ["By their coarse meshes of k-points, the list's energies can be several meV off.", "The polarisation is averaged over about 0.1 eV, and is negative since it favours the minority spin.", "The magnetic order is undecided, since the lowest states are too close to rank with confidence. The values are for one of them.", "This is the lowest state found from ten collinear starts. The list's distances and energies, per magnetic atom, are from rougher runs with fewer k-points, on the structure relaxed from parallel spins. The list leaves out further states, from +19.7 up. The atoms that count as magnetic here are half of the Co."]}}